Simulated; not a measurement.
{"formula": "Ti2VRh5", "space_group": "Pbam", "property": "relaxed structure and formation energy", "method": {"name": "r²SCAN", "program": "dft", "known_error": "On alloys and other crystals with few anions or none in our tests, it missed measured formation enthalpies by 0.05 eV per atom and volumes by 1.5% on average. Its competing phases and elements may have used any of our builds. Put on one zero, their energies agreed within 0.13 meV per atom in nine of ten, but about one magnetic run in fifty ended in another state."}, "notes": ["A learned potential took the relaxation's first steps, and DFT finished it. No distortion of lower symmetry was looked for, except any that an order of spins or orbitals brings, so the crystal may be unstable against one.", "The hull is built from a list of measured and predicted phases of these elements, in the same method. Most of those were relaxed by a learned potential and then loosely by DFT, which in a few left the potential's cell as it was.", "In our tests the cohesive energies of 22 transition metals missed by 0.4 eV per atom on average, and a compound carries its elements' errors in proportion.", "The states at the Fermi level are averaged over about 0.1 eV.", "A label such as Rh1 counts that element's sites, in the structure's order.", "The formation energy is relative to ω-Ti (lower in r²SCAN than its usual form), bcc V and fcc Rh.", "Our list of phases has no other structure of this formula, so none was compared."], "values": {"formation_energy_eV_per_atom": -0.71, "energy_above_hull_meV_per_atom": 0, "cohesive_energy_eV_per_atom": 5.87, "band_gap_eV": 0.0, "states_at_fermi_level_per_eV_per_atom": 0.53, "unenhanced_sommerfeld_coefficient_mJ_per_K2_per_mol_of_atoms": 1.26, "density_g_per_cm3": 9.75, "volume_Å3_per_atom": 14.08, "magnetic_order": "none", "dimensions_of_bonding": 3, "is_polar": false, "nearest_neighbours_Å": {"V–Rh": 2.49, "Ti–Rh": 2.58}, "neighbours": {"Ti": "10 Rh at 2.58 to 2.81 Å and 2 V at 3.09 Å", "V": "8 Rh (2 at 2.49, 4 at 2.50 and 2 at 2.67 Å) and 4 Ti at 3.09 Å", "Rh1": "4 Ti at 2.67 Å, 2 V at 2.67 Å and 6 Rh (2 at 2.81 and 4 at 2.85 Å)", "Rh2": "2 V at 2.50 Å, 4 Ti at 2.60 to 2.81 Å and 7 Rh (4 at 2.85, 2 at 2.89 and 1 at 2.94 Å)", "Rh3": "1 V at 2.49 Å, 4 Ti (2 at 2.58 and 2 at 2.76 Å) and 7 Rh at 2.69 to 2.89 Å"}, "shortest_distances_of_other_pairs_Å": {"Ti–Ti": 3.47}, "lowest_mixture_of_other_formulas": [{"formula": "Ti3Rh5", "space_group": "Pbam", "share_of_atoms": 0.667, "formation_energy_eV_per_atom": -0.838, "structure_is_from": "the Materials Project"}, {"formula": "VRh3", "space_group": "P6_3/mmc", "share_of_atoms": 0.167, "formation_energy_eV_per_atom": -0.424, "structure_is_from": "the Materials Project"}, {"formula": "VRh", "space_group": "Cmmm", "share_of_atoms": 0.167, "formation_energy_eV_per_atom": -0.442, "structure_is_from": "the Materials Project"}], "energy_above_that_mixture_meV_per_atom": -7}, "structure": {"cell": {"a": 5.346, "b": 10.404, "c": 4.05}, "sites": [["Ti", "4g", 0.1651, 0.356, 0], ["V", "2b", 0, 0, 0.5], ["Rh", "2d", 0, 0.5, 0.5], ["Rh", "4g", 0.1858, 0.1044, 0], ["Rh", "4h", 0.0926, 0.7658, 0.5]], "relaxed_in": "r²SCAN", "before_relaxation": {"source": "a calculated one from the Alexandria database", "space_group": "Pbam", "cell": {"a": 5.389, "b": 10.499, "c": 4.076}, "sites": [["Ti", "4g", 0.1667, 0.356, 0], ["V", "2b", 0, 0, 0.5], ["Rh", "2d", 0, 0.5, 0.5], ["Rh", "4g", 0.1876, 0.1043, 0], ["Rh", "4h", 0.0893, 0.7654, 0.5]]}}, "notes_on_the_results": {"notes": ["The VRh₃ in the mixture lies 9 meV per atom below a measured form, which is in space group Pm-3m (COD 1523066).", "The relaxed crystal is itself among the listed phases, one from Alexandria.", "Weak moments appear on a coarse mesh of k-points, but not on the finest."]}, "run_times": {"relaxation_and_ground_state": ["The learned potential PET-OMat, first guess at the structure, which DFT may not use (16 atoms): 9 s on 4 vCPUs (AMD EPYC).", "r²SCAN single point, 4 runs (16 atoms): from 16 s (210 k-points, light settings) to 3.4 min (384 k-points, spin-polarised) on 4 vCPUs, summing to 7.2 min.", "r²SCAN single point, 9 runs (spin-polarised, light settings): from 16 s (16 atoms, 210 k-points) to 63 s (32 atoms, 108 k-points) on 16 vCPUs, summing to 5.1 min.", "r²SCAN relaxation, 2 runs (16 atoms, 180 k-points, spin-polarised, 5 steps): 1.8 to 6.6 min each on 4 vCPUs.", "r²SCAN single point with band energies (16 atoms, 210 k-points, bands at 198 k-points): 1.8 min on 4 vCPUs (Intel Xeon Platinum 8488C).", "Together these used 2.5 vCPU-hours."]}}